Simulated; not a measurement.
{"film": "IrSi", "face": "IrSi(011)", "precursor": "IrCp(CO)2", "co_reactants": ["SiH2Cl2"], "abbreviations": {"CpH": "cyclopentadiene, C5H6", "Cp": "cyclopentadienyl, C5H5"}, "about": "A calculated cycle of thermal atomic layer deposition (ALD), in growth on one face of the film itself, so it says nothing of nucleation on another material. Its values are calculated, and use a measurement only where they say so. The precursor and the process may never have been tried, and volatility wasn't calculated. * marks an adsorbed species, (g) a gas and (s) a solid. Formulas show which atoms are joined, and no multiple bonds.", "caveat": "In rev-vdW-DF2's tests of this slab with Cl, CO and an adatom, a finer k-mesh than the energies' moved an energy of adsorption by up to 0.03 eV (1.6%), and more held layers by 0.07 eV (4.1%), where the percentages are of those energies' mean size.", "series": ["Thermal ALD on IrSi(011) with SiH2Cl2, in which the metal's precursor changes", "Thermal ALD on IrSi(011) from IrCp(CO)2, in which the co-reactant changes", "Thermal ALD from IrCp(CO)2 and SiH2Cl2, in which the film or its face changes"], "conditions": "IrCp(CO)2 at 10 Pa for 2 s, then SiH2Cl2 at 100 Pa for 10 s, each followed by 5 s in vacuum.", "method": {"slab": "The slab was cut from the crystal at rev-vdW-DF2's lattice (a = 5.556, b = 3.295, c = 6.265 Å), and is 7.4 Å thick, with its lowest 50% of atoms held and Si outermost. In rev-vdW-DF2 it had the lowest surface energy, by only 1 to 3%, of 38 endings of 9 low-index faces that aren't polar, each in its smallest cell, at chemical potentials midway between those of the film's equilibria with its two neighbouring solids.", "dft": "Plane-wave PAW DFT in our DFT code. Each adsorbed fragment and each step was calculated alone on a slab about 11 to 14 Å wide. Learned potentials proposed poses and paths, and rev-vdW-DF2 gave the structures and the adsorbates' harmonic vibrations. r²SCAN+rVV10, optB88-vdW and RPBE are single points on those. optB88-vdW is close kin to rev-vdW-DF2, so their agreement shows little. RPBE has no dispersion, and can leave a molecule unbound on those structures, which acts as a false barrier to its landing, so its kinetics means little for bulky precursors.", "network": "The steps were listed by rule: the loss of each ligand, the scissions of small fragments, chosen transfers of H and of ligands, and the ways to volatile products. A step outside that list may be faster. A metal complex or silane that any of our cycles doses is taken only in the pose in which it lands, even where a step makes it on the face. Some have a form that is lower by 0.2 to about 2 eV, so such a step can be far too slow. A larger ligand breaks down only by the one or two routes that a rough search with the learned potential PET-MAD found easiest, and takes H in one order. That choice matters: for one Ru precursor, adding other cycles' carbon fragments cut the growth 7 to 600 times, and the precursor's own deposition thousands of times.", "rates": "Harmonic transition-state theory, on the adsorbates' own modes less a saddle's lowest, with those under 50 cm⁻¹ raised to that, and ideal gases with their full entropy. There's no tunnelling, and equivalent paths count once. Diffusion and a molecule's landing in its adsorbed state are assumed to have no barrier. An atom joins or leaves a solid, with no barrier, as a bare adatom. On a flat face a lone one usually lies well above the solid, so the last ligand may leave more easily at a real step or island. A metal atom can also do so with one of the face's O, as at a kink, and in a further run with one halogen. Either can give etching, which may or may not be real. Where DFT's layers of a compound film's own elements, or of Al or Zn, gather into islands, atoms also pass straight between those and the solids, which can speed etching as well as growth, though a step's values are a lone adatom's. Other atoms first have to leave theirs.", "simulation": "Our own mean-field rate equations, with 15 sites a nm² and nothing fitted to measurements, ran from the clean face for up to 100 cycles. Residues can go on building up for thousands, so even a growth that isn't marked as still changing may later fall, or stop. By-products never return, one with a metal, Si or B but no C or H leaves no faster than its vapour pressure in that functional allows (where it isn't also a reactant, and the calculated solids and 100 Pa of O2 can make it up; RPBE's is often many powers of ten above the others', and can give false etching), and the face keeps its structure. In a cycle, residues stay on top and block the face, and a solid that their chemical potentials favour is only noted. The precursor was also run by itself, on the steps that all its cycles on this face share, and once more with its metal's carbides, nitrides, oxides and phosphides free to grow and one atomic layer of the film within reach. Any carbon of its own can also become graphite, with no barrier, in a third such run, and in no other. In those three its own O, and its N except on a nitride, are crowded as its other fragments are. No other solid has a surface of its own, so the model can miss the growth of an oxide that ends a real window. The cycles ended sooner only where they repeated exactly, or were very slow to integrate. Any others are marked as still changing if their deposit varied by over 5% plus 0.005 atoms a nm² in the last 30, unless they swing. A swing's mean can depend on the time steps. The metal and each calculated compound of the film's two elements can grow, with no barrier to nucleation or to mixing, though a bare metal atom reaches a compound only through its pure solid, and one atomic layer of the earlier film can react in each cycle, or in the whole of a reactant's run by itself. Many windows rest on that depth. Si or B that nothing takes up stays adsorbed, so its dose limits itself by assumption. Bare foreign adatoms that are under 1e-20 a site name no solid, unless the face also holds islands of them, or bare carbon chains. A gas whose solids weren't calculated is assumed to have another halide's vapour pressure: IrCl3 takes IrI3's. In rev-vdW-DF2 at 300 °C, 37 pairs of one metal's like chlorides, bromides and iodides, of which at least one was under 100 Pa, differed by a mean 0.8 powers of ten (6% of the free energy of vaporisation), and Mo's and Rh's fluorides by up to 4.", "crowding": "A fragment's binding weakens as in DFT's layers of it, or of one with the same two or more atoms other than H, and steeply beyond the densest, which a small cell can make too sharp for a large ligand. Any other, and NH3, is raised by the layer's spreading pressure times its van der Waals footprint, and if it's volatile by at most its binding. Any attraction in DFT's layers is left out, unless single atoms gather into islands. A gas with a calculated vapour pressure counts as volatile above 1e-4 Pa, a sharp switch that can itself start or stop the growth. Only this cycle's own layers lend their curves, so another cycle on this face may crowd the same fragment differently. A molecule that may lie on top of the layer takes almost no room, so one that evaporates slowly can pile up past a layer. A metal complex's saddle is raised as its reactants are, and any other by the mean of its two sides. There are no hydrogen bonds between unlike species, so NH3 and H2O are hindered too much. In 5678 of our rev-vdW-DF2 calculations of a fragment or a saddle in a layer of another, made after this rule was chosen, the mean rise was 0.52 eV, and 0.80 eV by this rule, whose mean error was 0.50 eV (77% of the rises' mean size). 40% of those layers were of O, CO, Cl or F, and 75% on pure metals. A full layer can jam, since a step's products need their whole size in it, which can give a false lack of growth. Growth can be very sensitive to those sizes: making one residue 7% smaller cut one cycle's a hundredfold, and giving fragments that differ only in H their own sizes, in place of one, moved some onsets by over 200 K, in several functionals alike. The model also assumes that H crowds only H, that bare metal atoms crowd only each other, that a co-reactant's own O, N, halogen, Si, B, Al or Zn species crowd only each other (but for O beside a halide or oxide precursor), and that all the rest crowd each other. In DFT's layers those groups do crowd each other. The assumption stands in for a real layer's defects and for reactions on top of it, so the groups' amounts can add up to more than a real face holds. One further run has a single group. Where a layer was calculated in two cells, and its lone fragment binds more strongly in the wider one than in the narrower, that gain is left out, as is any smaller repulsion."}, "checks_against_measurements": ["This model missed our pass mark against published processes (70% of each outcome right, and temperatures within 50 K, better than guessing their median and 75% in order). So did an earlier version, whose cases guided its changes. It ran at its own doses, on flat faces, and is fitted to no case, but wasn't built blind to any. Growth counted, self-limited or not, at any temperature that the paper tried, unless one foreign solid stayed favoured. The figures are rev-vdW-DF2's. Its new cases are too few for a pass. Of 6 processes that grew the metal, it grew it in 3, but all of those are just old cases with one more dose. In 6 that grew an oxide or a nitride, it grew no metal, but nothing else either. For 7 precursors, its temperatures of decomposition were a mean 219 K from the published ones (42% of the absolute temperature; +162 K with its sign), or 120 K (23%; +40 K) if their carbon can become graphite, against 85 K for guessing their median. Many of the published ones are only upper bounds, and one is disputed. On the old cases, which are no test of the changes, it grew the metal in 19 of the 24 that did (RPBE in 4, and rev-vdW-DF2 in 2 if every adsorbate crowds every other), and wrongly in 3 of the 11 that didn't. It was off by 78 K (16%; +58 K) in 18 lowest reported temperatures of growth, against 47 K for guessing, and by 267 K (50%; +255 K) in 8 of decomposition, or 126 K (24%; +37 K) with graphite, against 86 K. Temperatures outside 50 to 650 °C count as those ends, and without graphite 9 of the 15 precursors didn't decompose below 650 °C. Most of the processes that grew the metal burn the ligands of Ru, Rh or Ir, and none confirms the model's growth from a chloride, or of a silicide or an aluminide.", "Against the tabulated enthalpies of 26 whole reactions of 12 precursors (halides, carbonyls and RuO₄), for each molecule of precursor, the mean absolute error was 1.57 eV (47% of the mean size) in rev-vdW-DF2, 1.59 (47%) in r²SCAN+rVV10, 1.94 (57%) in optB88-vdW and 1.76 (52%) in RPBE. Every one was too far uphill in every method, so the methods' spread doesn't show this error. VASP repeated three of them in all but RPBE, and was a further 0.05 to 0.36 eV uphill (2% to 13% of the error). In rev-vdW-DF2, 93 differences between them of over 0.3 eV (5.1 on average) were 15% off, and 95% had the right sign. So rev-vdW-DF2 missed our pass mark (0.5 eV and 15%). For 3 that burn two precursors' ligands, the mean absolute error was 5.53 eV (8.9% of the mean size) in rev-vdW-DF2, 4.46 (7.1%) in r²SCAN+rVV10, 5.67 (9.1%) in optB88-vdW and 4.88 (7.8%) in RPBE. So rev-vdW-DF2 missed our pass mark (the same).", "Against 15 barriers of small molecules on Ru, Rh, Ir and NiAl, derived from measurements (three are those of functionals that match molecular beams, one of them RPBE), the mean absolute error was 0.41 eV (46% of the mean size) in rev-vdW-DF2, 0.50 (55%) in r²SCAN+rVV10, 0.35 (39%) in optB88-vdW and 0.16 (18%) in RPBE. On average rev-vdW-DF2 put the 7 from the gas 0.56 eV (77%) too low, the 5 splittings on the surface 0.29 eV (31%) too low and the 3 recombinations 0.28 eV (22%) too high. In rev-vdW-DF2, 29 differences between them of over 0.2 eV (0.87 on average) were 58% off, and 86% had the right sign. So rev-vdW-DF2 missed our pass mark (0.2 eV and 25%, with differences under 50% off and 85% right in sign). RPBE met it. Trends between faces are barely tested. No measured case had a halogen, a precursor or a large ligand, or was on Mo or a silicide.", "Against 9 binding energies of H, O and small molecules on Ru, Rh and Ir, derived from measurements, the mean absolute error was 0.33 eV (29% of the mean size) in rev-vdW-DF2, 0.49 (43%) in r²SCAN+rVV10, 0.33 (29%) in optB88-vdW and 0.29 (25%) in RPBE. In rev-vdW-DF2, all of them were too strong. RPBE's error is mostly that of NH₃ and two alkanes, which it binds too weakly or not at all. In rev-vdW-DF2, 7 differences between them of over 0.2 eV (0.61 on average) were 25% off, and 100% had the right sign. So rev-vdW-DF2 missed our pass mark (0.2 eV and 25%, with differences under 50% off and 85% right in sign). Trends between faces are barely tested. No measured case had a halogen, a precursor or a large ligand, or was on Mo or a compound."], "this_network": {"fragments": 84, "steps": {"with a saddle": 112, "with no saddle on their lowest proposed path": 8, "with an estimated top": 3, "dropped, since a fragment of theirs falls apart by itself": 1}, "layers": 18}, "how_steps_are_given": "Each functional's list is the reaction energy and the barrier (electronic, in eV), and log10 of the rate constant per second at 200, 300 and 400 °C. All are for the bare face, and count from reactants that lie apart, so crowding changes them. A rate is the constant times each reactant's coverage, and a landing's is for one site at its dose's pressure. The bonds and the prefactor are rev-vdW-DF2's, and the prefactor goes with the electronic barrier at 300 °C. The lists of fastest steps rank only scissions, chosen transfers and desorption, and not additions or most other reverse steps, which may be faster.", "cycle": {"simulation": "rev-vdW-DF2's at 350 °C", "outcome": "self-limited growth, off the film's composition, with solid C favoured", "its last cycle's balance for each Ir atom, to two figures, without traces but with side reactions, which an endless supply of gas can make huge": "IrCp(CO)2(g) + SiH2Cl2(g) → 0.22 Ir3Si(s) + 0.31 IrSi(s) + 0.92 CpH(g) + 0.08 CH2CHCCH(g) + 0.46 SiCl2(g) + 0.049 C2H2(g) + 2 CO(g) + 1.1 HCl(g)", "route": "One closed route along that cycle's net flows, for one unit of Ir3Si. Others run beside it, so its net reaction needn't be the balance.", "net": {"reaction": "3 IrCp(CO)2(g) + 5/2 SiH2Cl2(g) → Ir3Si(s) + 3 CpH(g) + 3/2 SiCl2(g) + 6 CO(g) + 2 HCl(g)", "electronic energy, and free energy at 200, 300 and 400 °C with each gas at 1 bar, in eV": {"rev-vdW-DF2": [5.55, 0.48, -0.52, -1.49], "r²SCAN+rVV10": [6.38, 1.3, 0.31, -0.66], "optB88-vdW": [5.63, 0.55, -0.44, -1.41], "RPBE": [5.69, 0.61, -0.38, -1.35]}, "agreement": "The functionals disagree on the sign at 300 °C, where they differ by up to 0.83 eV, or 201% of its mean size.", "by_other_methods": {"about": "Enthalpy at 298 K, partly from measurement. The gases and the solid's free atoms are in each method, in Gaussians, with rev-vdW-DF2's vibrations. The atoms condense by their elements' measured enthalpies of sublimation (CRC Handbook, 2000), and a compound forms from its elements in rev-vdW-DF2. It has no spin–orbit coupling, whose lowering of a heavy atom would put deposition further downhill. No rate or simulation uses it. Against the tabulated enthalpies of 12 reductions of gaseous halides and oxides by H₂, the mean absolute error was 0.46 eV (20% of the mean size) in ωB97M-V, 0.55 (23%) in ωB97M(2) and 0.35 (15%) in CCSD(T). So ωB97M-V missed our pass mark (0.5 eV and 15%). On the 26 reactions by which the slabs' methods were checked, the mean absolute error was 0.72 eV (21% of the mean size) in ωB97M-V, 0.85 (25%) in ωB97M(2) and 0.32 (9.4%) in CCSD(T). On the 3 that burn ligands, the mean absolute error was 1.68 eV (2.7% of the mean size) in ωB97M-V, 1.68 (2.7%) in ωB97M(2) and 0.32 (2.1%) in CCSD(T) (on the 1 that gave a value). No scored case had Rh or Ir.", "enthalpy_at_25_°C_eV": {"CCSD(T)": 5.04, "ωB97M-V": 4.32, "ωB97M(2)": 6.94}}}, "doses": [{"dose": "IrCp(CO)2", "sum": "3/2 IrSi(s) + 3 IrCp(CO)2(g) → 3/2 Ir3Si(s) + 3/2 CpH(g) + 3/2 cyclo[CCHCHCHCH]* + 6 CO(g)", "steps": [{"step": "IrCp(CO)2(g) → IrCp(CO)2*", "times": "3", "rev-vdW-DF2": [-2.42, 0.0, 3.7, 3.6, 3.6], "r²SCAN+rVV10": [-3.06, 0.0, 3.7, 3.6, 3.6], "optB88-vdW": [-2.03, 0.0, 3.7, 3.6, 3.6], "RPBE": [-0.28, 0.0, -1.1, -1.5, -1.8]}, {"step": "IrCp(CO)2* → Ir(CO)2* + (Cp)*", "times": "3", "rev-vdW-DF2": [-0.82, 0.27, 12.1, 12.6, 13.0], "r²SCAN+rVV10": [-0.71, 0.46, 10.0, 10.9, 11.5], "optB88-vdW": [-1.1, 0.08, 13.0, 13.1, 13.1], "RPBE": [-1.32, 0.03, 13.0, 13.1, 13.1], "bonds_at_the_saddle": "Ir–C 2.60 Å", "log10_prefactor": 15.0}, {"step": "Ir(CO)2* → Ir(CO)* + CO*", "times": "3", "rev-vdW-DF2": [0.51, 1.22, -0.7, 1.5, 3.1], "r²SCAN+rVV10": [0.63, 1.43, -2.9, -0.3, 1.6], "optB88-vdW": [0.49, 1.14, 0.1, 2.2, 3.7], "RPBE": [0.55, 1.2, -0.5, 1.7, 3.2], "bonds_at_the_saddle": "Ir–C 3.02 Å", "log10_prefactor": 12.3}, {"step": "3/2 IrSi(s) → 1/2 Ir3Si(s) + Si*", "reaction_energy_eV": {"rev-vdW-DF2": 0.74, "r²SCAN+rVV10": 0.88, "optB88-vdW": 0.78, "RPBE": 0.75}}, {"step": "Ir(CO)* + (Cp)* → IrCp(CO)*", "times": "3", "rev-vdW-DF2": [0.11, 0.47, 7.5, 8.4, 9.0], "r²SCAN+rVV10": [0.15, 0.38, 8.5, 9.2, 9.6], "optB88-vdW": [0.21, 0.62, 5.9, 7.0, 7.8], "RPBE": [0.45, 0.65, 5.6, 6.8, 7.6], "bonds_at_the_saddle": "Ir–C 2.47 Å", "log10_prefactor": 12.5}, {"step": "IrCp(CO)* → Ir(Cp)* + CO*", "times": "3", "note": "Its lowest proposed path had no saddle. Any further barrier is the height of a pose on that path over the lowest one.", "rev-vdW-DF2": [-0.46, 0.0, 13.0, 13.1, 13.1], "r²SCAN+rVV10": [-0.66, 0.0, 13.0, 13.1, 13.1], "optB88-vdW": [-0.45, 0.0, 13.0, 13.1, 13.1], "RPBE": [-1.1, 0.0, 13.0, 13.1, 13.1], "log10_prefactor": 13.1}, {"step": "Ir(Cp)* → Ir(cyclo[CCHCHCHCH])* + H*", "times": "3", "rev-vdW-DF2": [0.48, 1.57, -3.1, -0.4, 1.5], "r²SCAN+rVV10": [0.53, 1.74, -5.0, -2.0, 0.1], "optB88-vdW": [0.52, 1.59, -3.3, -0.6, 1.3], "RPBE": [0.98, 1.93, -7.0, -3.6, -1.3], "bonds_at_the_saddle": "C–H 1.49 Å", "log10_prefactor": 13.4}, {"step": "Ir(cyclo[CCHCHCHCH])* → Ir* + cyclo[CCHCHCHCH]*", "times": "3", "rev-vdW-DF2": [1.16, 1.57, -3.7, -0.8, 1.2], "r²SCAN+rVV10": [1.21, 1.79, -6.0, -2.7, -0.4], "optB88-vdW": [1.08, 1.45, -2.4, 0.3, 2.1], "RPBE": [1.18, 1.66, -4.6, -1.5, 0.6], "bonds_at_the_saddle": "Ir–C 2.97 Å", "log10_prefactor": 13.1}, {"step": "cyclo[CCHCHCHCH]* + H* → (Cp)*", "times": "3/2", "rev-vdW-DF2": [-0.3, 0.68, 6.0, 7.2, 8.0], "r²SCAN+rVV10": [-0.12, 1.02, 2.4, 4.3, 5.6], "optB88-vdW": [-0.42, 0.59, 7.0, 8.0, 8.8], "RPBE": [-0.39, 0.72, 5.5, 6.8, 7.8], "bonds_at_the_saddle": "C–H 1.54 Å", "log10_prefactor": 13.2}, {"step": "(Cp)* + H* → CpH*", "times": "3/2", "rev-vdW-DF2": [-0.41, 0.57, 7.0, 8.1, 8.8], "r²SCAN+rVV10": [-0.36, 0.68, 5.9, 7.1, 8.0], "optB88-vdW": [-0.42, 0.64, 6.4, 7.5, 8.3], "RPBE": [-0.34, 0.73, 5.4, 6.7, 7.6], "bonds_at_the_saddle": "C–H 1.60 Å", "log10_prefactor": 13.1}, {"step": "CpH* → CpH(g)", "times": "3/2", "rev-vdW-DF2": [1.88, 1.88, -0.7, 2.7, 5.0], "r²SCAN+rVV10": [2.28, 2.28, -4.9, -0.8, 2.0], "optB88-vdW": [1.73, 1.73, 0.9, 4.0, 6.1], "RPBE": [0.68, 0.68, 12.1, 13.1, 13.1], "log10_prefactor": 19.2}, {"step": "CO* → CO(g)", "times": "6", "rev-vdW-DF2": [1.51, 1.51, 0.9, 3.5, 5.4], "r²SCAN+rVV10": [1.62, 1.62, -0.3, 2.5, 4.5], "optB88-vdW": [1.44, 1.44, 1.6, 4.1, 5.9], "RPBE": [1.07, 1.07, 5.5, 7.3, 8.6], "log10_prefactor": 16.8}, {"step": "Ir* → Ir(s)", "times": "3", "reaction_energy_eV": {"rev-vdW-DF2": -1.2, "r²SCAN+rVV10": -1.33, "optB88-vdW": -1.1, "RPBE": -1.08}}, {"step": "3 Ir(s) + Si* → Ir3Si(s)", "reaction_energy_eV": {"rev-vdW-DF2": -0.91, "r²SCAN+rVV10": -1.09, "optB88-vdW": -0.86, "RPBE": -0.95}}]}, {"dose": "SiH2Cl2", "sum": "1/2 Ir3Si(s) + 3/2 cyclo[CCHCHCHCH]* + 5/2 SiH2Cl2(g) → 3/2 IrSi(s) + 3/2 CpH(g) + 3/2 SiCl2(g) + 2 HCl(g)", "steps": [{"step": "SiH2Cl2(g) → SiH2Cl2*", "times": "5/2", "rev-vdW-DF2": [-0.44, 0.0, 4.9, 4.9, 4.8], "r²SCAN+rVV10": [-0.51, 0.0, 4.9, 4.9, 4.8], "optB88-vdW": [-0.49, 0.0, 4.9, 4.9, 4.8], "RPBE": [0.24, 0.24, -1.1, -0.4, 0.1]}, {"step": "SiH2Cl2* → SiHCl2* + H*", "times": "5/2", "rev-vdW-DF2": [-1.63, 0.04, 11.9, 12.0, 12.0], "r²SCAN+rVV10": [-1.97, 0.01, 12.2, 12.2, 12.2], "optB88-vdW": [-1.38, 0.09, 11.3, 11.5, 11.6], "RPBE": [-1.35, 0.13, 10.9, 11.1, 11.3], "bonds_at_the_saddle": "Si–H 1.57 Å", "log10_prefactor": 12.3}, {"step": "SiHCl2* → SiCl2* + H*", "times": "5/2", "rev-vdW-DF2": [-0.29, 0.45, 8.6, 9.4, 9.9], "r²SCAN+rVV10": [-0.38, 0.48, 8.2, 9.1, 9.7], "optB88-vdW": [-0.28, 0.39, 9.1, 9.9, 10.4], "RPBE": [-0.27, 0.43, 8.7, 9.5, 10.1], "bonds_at_the_saddle": "Si–H 3.04 Å", "log10_prefactor": 13.3}, {"step": "cyclo[CCHCHCHCH]* + H* → (Cp)*", "times": "3/2", "values": "as above"}, {"step": "(Cp)* + H* → CpH*", "times": "3/2", "values": "as above"}, {"step": "CpH* → CpH(g)", "times": "3/2", "values": "as above"}, {"step": "SiCl2* → SiCl* + Cl*", "rev-vdW-DF2": [-0.03, 0.36, 9.1, 9.8, 10.2], "r²SCAN+rVV10": [-0.03, 0.39, 8.7, 9.4, 10.0], "optB88-vdW": [0.01, 0.38, 8.9, 9.6, 10.1], "RPBE": [-0.24, 0.28, 9.9, 10.4, 10.8], "bonds_at_the_saddle": "Si–Cl 3.60 Å", "log10_prefactor": 12.9}, {"step": "SiCl2* → SiCl2(g)", "times": "3/2", "rev-vdW-DF2": [3.03, 3.03, -14.1, -8.7, -5.0], "r²SCAN+rVV10": [3.56, 3.56, -19.7, -13.4, -8.9], "optB88-vdW": [2.96, 2.96, -13.4, -8.2, -4.5], "RPBE": [2.25, 2.25, -5.9, -1.9, 0.9], "log10_prefactor": 17.9}, {"step": "SiCl* → Cl* + Si*", "rev-vdW-DF2": [-0.21, 0.41, 8.2, 9.0, 9.5], "r²SCAN+rVV10": [-0.24, 0.5, 7.3, 8.2, 8.8], "optB88-vdW": [-0.2, 0.36, 8.8, 9.5, 9.9], "RPBE": [-0.13, 0.58, 6.4, 7.5, 8.2], "bonds_at_the_saddle": "Si–Cl 2.14 Å", "log10_prefactor": 12.6}, {"step": "Cl* + H* → HCl*", "times": "2", "rev-vdW-DF2": [1.39, 1.47, -1.6, 1.0, 2.8], "r²SCAN+rVV10": [1.67, 1.75, -4.6, -1.4, 0.7], "optB88-vdW": [1.33, 1.43, -1.2, 1.3, 3.1], "RPBE": [1.32, 1.55, -2.4, 0.3, 2.2], "bonds_at_the_saddle": "Cl–H 1.55 Å", "log10_prefactor": 13.9}, {"step": "HCl* → HCl(g)", "times": "2", "rev-vdW-DF2": [0.34, 0.34, 10.9, 11.4, 11.7], "r²SCAN+rVV10": [0.39, 0.39, 10.3, 10.9, 11.4], "optB88-vdW": [0.36, 0.36, 10.6, 11.2, 11.6], "RPBE": [0.0, 0.0, 13.0, 13.1, 13.1], "log10_prefactor": 14.4}, {"step": "1/2 Ir3Si(s) + Si* → 3/2 IrSi(s)", "reaction_energy_eV": {"rev-vdW-DF2": -0.74, "r²SCAN+rVV10": -0.88, "optB88-vdW": -0.78, "RPBE": -0.75}}]}]}, "competing_reactions": {"fastest_steps_of_each_reactant_and_ligand": {"IrCp(CO)2*": [{"step": "IrCp(CO)2* → Ir(CO)2* + (Cp)*", "values": "as above"}, {"step": "IrCp(CO)2* → IrCp(CO)* + CO*", "rev-vdW-DF2": [-0.2, 0.37, 10.7, 11.5, 12.0], "r²SCAN+rVV10": [0.07, 0.58, 8.3, 9.5, 10.4], "optB88-vdW": [-0.4, 0.0, 13.0, 13.1, 13.1], "RPBE": [-0.32, 0.0, 13.0, 13.1, 13.1], "bonds_at_the_saddle": "Ir–C 2.63 Å", "log10_prefactor": 14.7}, {"step": "IrCp(CO)2* → Ir(cyclo[CCHCHCHCH])(CO)2* + H*", "rev-vdW-DF2": [-0.31, 1.12, 4.7, 6.6, 8.0], "r²SCAN+rVV10": [-0.27, 1.37, 2.1, 4.5, 6.2], "optB88-vdW": [-0.41, 0.84, 7.7, 9.1, 10.1], "RPBE": [-0.57, 0.52, 11.1, 12.0, 12.5], "bonds_at_the_saddle": "C–H 1.45 Å", "log10_prefactor": 16.5}, {"step": "IrCp(CO)2* → IrCp(CO)2(g)", "rev-vdW-DF2": [2.42, 2.42, -5.2, -0.7, 2.5], "r²SCAN+rVV10": [3.06, 3.06, -11.9, -6.3, -2.3], "optB88-vdW": [2.03, 2.03, -1.0, 2.8, 5.4], "RPBE": [0.28, 0.28, 13.0, 13.1, 13.1], "log10_prefactor": 20.6}], "SiH2Cl2*": [{"step": "SiH2Cl2* → SiH2Cl* + Cl*", "note": "Its lowest proposed path had no saddle. Any further barrier is the height of a pose on that path over the lowest one. In DFT further bonds parted beyond its top.", "rev-vdW-DF2": [-1.77, 0.02, 13.0, 13.1, 13.1], "r²SCAN+rVV10": [-2.05, 0.03, 12.8, 13.0, 13.1], "optB88-vdW": [-1.59, 0.01, 13.0, 13.1, 13.1], "RPBE": [-1.56, 0.0, 13.0, 13.1, 13.1], "log10_prefactor": 13.3}, {"step": "SiH2Cl2* → SiH2Cl2(g)", "rev-vdW-DF2": [0.44, 0.44, 11.6, 12.3, 12.8], "r²SCAN+rVV10": [0.51, 0.51, 10.9, 11.7, 12.2], "optB88-vdW": [0.49, 0.49, 11.2, 11.9, 12.4], "RPBE": [-0.24, 0.0, 13.0, 13.1, 13.1], "log10_prefactor": 16.2}, {"step": "SiH2Cl2* → SiHCl2* + H*", "values": "as above"}], "(Cp)*": [{"step": "(Cp)* → cyclo[CCHCHCHCH]* + H*", "rev-vdW-DF2": [0.3, 0.99, 4.2, 5.8, 7.0], "r²SCAN+rVV10": [0.12, 1.14, 2.6, 4.5, 5.9], "optB88-vdW": [0.42, 1.01, 3.9, 5.6, 6.8], "RPBE": [0.39, 1.11, 2.9, 4.7, 6.1], "bonds_at_the_saddle": "C–H 1.54 Å", "log10_prefactor": 14.5}], "CO*": [{"step": "CO* → CO(g)", "values": "as above"}, {"step": "CO* → C* + O*", "rev-vdW-DF2": [1.82, 2.46, -13.0, -8.5, -5.4], "r²SCAN+rVV10": [1.65, 2.65, -15.1, -10.2, -6.8], "optB88-vdW": [1.86, 2.35, -11.9, -7.6, -4.6], "RPBE": [1.94, 2.48, -13.2, -8.7, -5.5], "bonds_at_the_saddle": "C–O 2.24 Å", "log10_prefactor": 13.1}]}, "the_precursor_alone": {"about": "One dose and purge of the precursor on the clean face at 400 °C, in rev-vdW-DF2's simulation.", "gases_given_off_less_taken_up_per_nm2": {"CO(g)": 21, "IrCp(CO)2(g)": -10, "CpH(g)": 4.6, "CH2CHCCH(g)": 1.8, "C2H2(g)": 0.65, "H2(g)": 0.044, "C2H4(g)": 0.0067}, "left_on_each_nm2": {"cyclo[CCHCHCHCH]*": 3.3, "C2*": 0.42, "CHCHCCH*": 0.3, "cyclo[CH(Si)CHCHCHCH]*": 0.22, "CHCHCHCCH*": 0.14, "Ir(cyclo[CCHCHCHCH])*": 0.056}, "one_of_its_routes": "1/2 IrSi(s) + IrCp(CO)2(g) → 1/2 Ir3Si(s) + 1/2 CpH(g) + 1/2 cyclo[CCHCHCHCH]* + 2 CO(g)", "steps": [{"step": "IrCp(CO)2(g) → IrCp(CO)2*", "values": "as above"}, {"step": "IrCp(CO)2* → Ir(CO)2* + (Cp)*", "values": "as above"}, {"step": "Ir(CO)2* → Ir(CO)* + CO*", "values": "as above"}, {"step": "Ir(CO)* + (Cp)* → IrCp(CO)*", "values": "as above"}, {"step": "IrCp(CO)* → Ir(Cp)* + CO*", "values": "as above"}, {"step": "Ir(Cp)* → Ir(cyclo[CCHCHCHCH])* + H*", "values": "as above"}, {"step": "Ir(cyclo[CCHCHCHCH])* → Ir* + cyclo[CCHCHCHCH]*", "values": "as above"}, {"step": "cyclo[CCHCHCHCH]* + H* → (Cp)*", "times": "1/2", "values": "as above"}, {"step": "(Cp)* + H* → CpH*", "times": "1/2", "values": "as above"}, {"step": "CpH* → CpH(g)", "times": "1/2", "values": "as above"}, {"step": "CO* → CO(g)", "times": "2", "values": "as above"}, {"step": "Ir* → Ir(s)", "values": "as above"}, {"step": "3/2 IrSi(s) → 1/2 Ir3Si(s) + Si*", "times": "1/3", "values": "as above"}, {"step": "3 Ir(s) + Si* → Ir3Si(s)", "times": "1/3", "values": "as above"}]}, "by_thermodynamics": {"about": "Each reactant's most favourable overall reaction by itself or with the film, whatever its rate, among the calculated solids and this network's gases, by rev-vdW-DF2's free energy at 300 °C.", "IrCp(CO)2": {"reaction": "2 IrSi(s) + IrCp(CO)2(g) → Ir3Si(s) + SiO2(s) + 23/4 C(s) + 5/4 CH4(g)", "electronic energy, and free energy at 200, 300 and 400 °C with each gas at 1 bar, in eV": {"rev-vdW-DF2": [-7.31, -6.77, -6.66, -6.54], "r²SCAN+rVV10": [-7.84, -7.29, -7.19, -7.07], "optB88-vdW": [-7.55, -7.01, -6.9, -6.78], "RPBE": [-5.24, -4.69, -4.59, -4.47]}, "agreement": "The functionals agree on the sign at 300 °C, where they differ by up to 2.60 eV, or 41% of its mean size."}, "SiH2Cl2": {"reaction": "2 IrSi(s) + SiH2Cl2(g) → 1/2 Ir4Si5(s) + 1/2 SiCl4(g) + H2(g)", "electronic energy, and free energy at 200, 300 and 400 °C with each gas at 1 bar, in eV": {"rev-vdW-DF2": [-0.34, -0.47, -0.5, -0.52], "r²SCAN+rVV10": [-0.38, -0.51, -0.53, -0.55], "optB88-vdW": [-0.29, -0.42, -0.44, -0.46], "RPBE": [-0.22, -0.35, -0.37, -0.39]}, "agreement": "The functionals agree on the sign at 300 °C, where they differ by up to 0.16 eV, or 35% of its mean size."}}, "decomposition_in_the_gas": {"method": "Single points in Gaussian bases in our DFT code, on PBE0-D3(BJ) structures, for the single steps that a search with the learned potential OrbMol-v2 found likeliest. Saddles have transition-state theory's rates, and bonds that break without one a ceiling, from rejoining at every collision. The rates are for 10 Pa of the vapour in 100 Pa of N2, and are forward ones alone, so less is lost where the products rejoin. Surfaces, chains and routes of several steps aren't counted, and can be far faster. Against 5 measured rates of silanes' and aluminium alkyls' eliminations at high pressure, the rates were off by a mean factor of 18.1 in ωB97M-V, 19.8 in PBE0-D3(BJ) and 86.0 in r²SCAN-D4. As free-energy barriers, in ωB97M-V, 8 differences between them of over 0.2 eV (0.68 on average) were 29% off, and 100% had the right sign. So ωB97M-V missed our pass mark (tenfold, with differences under 50% off and 85% right in sign). No transition metal's rate was checked, nor the slowing at low pressure. These rates aren't in the simulation.", "IrCp(CO)2": {"fastest_at_400_°C": "IrCp(CO)2 → IrCp(CO) + CO", "doubts": ["Some of these results are doubtful; see the notes after them."], "log10 of a ceiling on the calculated channels' forward rate per second at 200, 300 and 400 °C": {"ωB97M-V": [-11.3, -6.1, -2.4], "PBE0-D3(BJ)": [-14.3, -8.5, -4.5], "r²SCAN-D4": [-14.4, -8.6, -4.6], "ωB97M(2)": [-14.0, -8.3, -4.4], "CCSD(T)": [-12.7, -7.2, -3.4]}, "notes_on_the_results": {"doubts": ["The fastest channel, IrCp(CO)2 → IrCp(CO) + CO, needs a change of spin, so its real rate may be lower by many powers of ten."]}}, "SiH2Cl2": {"fastest_at_400_°C": "SiH2Cl2 → SiHCl + HCl", "log10 of the calculated channels' forward rate per second at 200, 300 and 400 °C": {"ωB97M-V": [-18.9, -13.3, -9.4], "PBE0-D3(BJ)": [-17.4, -12.1, -8.4], "r²SCAN-D4": [-18.2, -12.7, -8.9], "ωB97M(2)": [-19.7, -14.0, -10.0], "CCSD(T)": [-19.3, -13.6, -9.7]}}}}, "simulated_growth": {"about": "Simulated every 25 °C. Growth is the metal's atoms a nm² in the last cycle, and counts from 0.15. It's unlimited, as in chemical vapour deposition, if it's over 30 or if a dose of the precursor by itself still deposits over a quarter as much after 200 to 1,900 s of it, on the shared steps, which lack any traps or routes that this cycle's add. That deposit may then still be changing, by tenfold or more. What one reactant deposits otherwise is named at about that share, and etching is a net loss of the metal. Such rates assume an endless supply of gas. Self-limited growth needn't be saturated, since the cycle may clear the residues that stop a reactant by itself. A window is where growth is self-limited, the metal's share of the deposit is within 9 at.% of the film's, the precursor doesn't go on depositing with its residues, and no foreign solid is named. One is named only if it's favoured at the end of every dose (in unlimited growth, of the precursor's), among the elements and the incomplete set of compounds, nearly all binary, that were calculated. The face also has to hold over one atom a nm² of each of its foreign elements, even if only in whole ligands, so a solid may be favoured within a window too. Of several, the one that gains most for each of its atoms is named, though another may be more stable. Where the cycles swing, and no solid passes that test in all of them, one that passes it in over half of them is named. Wherever growth passed those tests as self-limited, up to five cycles were also run with the precursor's dose 100 times as long, and likewise with that of any co-reactant with Al or Zn. The precursor's part of a deposit is its metal, and that co-reactant's is all the rest. Unless that part was then under 4.5 atoms a nm², or under 7.5 times the usual growth, whole runs followed with the dose 10 and 100 times as long, and one that swings gives its mean. A rise from one length to the next is steep if each usual dose's length adds over 0.15 atoms a nm², and over a quarter of the usual growth. Growth doesn't count as self-limited where that part passes 45 atoms a nm² (80 for the precursor on a metal, with a co-reactant of Si or B, or with one of Al or Zn where the precursor alone deposits under 0.15) with or after a steep rise, even if it then levels off. Where the hundredfold dose gave under 45, but over 13.5 and over 22.5 times the usual growth, a dose 1,000 times as long was run too, which counts only if its own rise is steep. All those runs start from the clean face, which a longer dose can poison sooner, so a rise can be missed. The amounts are given up to 400 °C, and not for the further runs. All four functionals put every checked deposition from a halide, a carbonyl or RuO4 too far uphill, by about half of its enthalpy's mean size, so a lack of growth, or etching, may be false even where they agree.", "doubt": "At 450 to 550 °C in RPBE the deposit's ratio of Si to Ir is over an eighth off 1, so some or all of it is another silicide or the metal, though it counts as IrSi. Any metal from the precursor by itself grows at this compound face's rates, though it would soon cover the face, so such growth may be false. As the precursor lands, a ligand already lets go of much of its hold on the metal, so its binding includes that, and its first barriers aren't those of the whole molecule. Whether a search finds such a form is partly chance, and can make similar precursors' binding differ by over 2 eV. The precursor's carbon has no sink in the model's main runs, so any that stays shuts the face, and limits the growth by assumption. A lack of deposition by the precursor alone, or a window's upper end, is therefore no sign that it's stable. In the other limit, if its carbon can also become graphite with no barrier, which may be too easy, the precursor alone first goes on depositing at 350 °C in rev-vdW-DF2. Only bare C atoms and chains become graphite, so any other fragments can jam the face, and delay that by over 100 K. In rev-vdW-DF2 at 400 °C a dose converts or removes nearly all of the main solid in the one layer within reach, so with a deeper reach it might go on. Whether rev-vdW-DF2 has a window rests on which adsorbates are assumed to crowd each other.", "rev-vdW-DF2": {"outcomes": {"50 to 200 °C": "no growth of IrSi", "225 to 250 °C": "no growth of IrSi, with solid C favoured", "275 to 325 °C": "self-limited growth, with solid C favoured", "350 to 375 °C": "self-limited growth, off the film's composition, with solid C favoured", "400 °C": "self-limited growth, with solid C favoured; a dose converts or removes nearly all of the main solid within reach, so the amounts may depend on that assumed depth", "425 °C": "self-limited growth, off the film's composition, with solid SiC favoured; a dose converts or removes nearly all of the main solid within reach, so the amounts may depend on that assumed depth", "450 °C": "growth, off the film's composition, with solid SiC favoured; a dose converts or removes nearly all of the main solid within reach, so the amounts may depend on that assumed depth; the deposit rises steeply with a longer dose of IrCp(CO)2, to several layers", "475 to 650 °C": "unlimited growth, off the film's composition, with solid C favoured; a dose converts or removes nearly all of the main solid within reach, so the amounts may depend on that assumed depth"}, "°C": [100, 150, 200, 250, 300, 350, 400], "Ir in a cycle": [0, 0, 0, 0.034, 1.7, 2.5, 9.2], "Si in a cycle": [0, 0, 0.0055, 0.04, 1.8, 1.3, 12], "Ir from the precursor alone, with no sink for its carbon": [0, 0, 0.0075, 0.026, 0.0083, 0.082, 0.6], "Ir from the precursor alone, if its residues can form solids, and its carbon graphite, with no barrier": [0, 0, 0.0075, 0.026, 0.01, 0.3, 3.9], "C left in broken ligands by its first dose": [11, 11, 10, 9.1, 7.4, 18, 21], "at_250_°C_where_the_cycles_give_no_growth": {"left_on_each_nm2": {"SiCl2*": 2.9, "Ir(Cp)*": 2.9, "cyclo[CH(SiCl2)CHCHCHCH]*": 0.59, "Ir(cyclo[CCHCHCHCH])*": 0.19}, "most_limiting_step": "Ir(cyclo[CCHCHCHCH])* → Ir* + cyclo[CCHCHCHCH]*, in the dose and purge of SiH2Cl2. Its barrier on the bare face is 1.57 eV. Made ten times faster both ways, it raises the growth a few cycles later from 0.034 to 0.33, the most of 17 tried that pile up no residue. Over the last 20 of 200 more cycles the mean growth is 0.34 with that haste, and 0.034 without. It makes a bare adatom, which real growth may not need."}}, "r²SCAN+rVV10": {"°C": [100, 150, 200, 250, 300, 350, 400], "Ir in a cycle": [0, 0, 0, 0.0051, 0, 0.075, 2.3], "Si in a cycle": [0, 0, 0, 0.012, 0.011, 0.1, 2.7], "Ir from the precursor alone, with no sink for its carbon": [0, 0, 0, 0.0099, 0.0091, 0.015, 0.0093], "Ir from the precursor alone, if its residues can form solids, and its carbon graphite, with no barrier": [0, 0, 0, 0.0099, 0.0091, 0.025, 0.44], "still_changing_in_the_last_cycle": "250 °C", "C left in broken ligands by its first dose": [6.9, 7.6, 8.4, 9.2, 6.8, 4.7, 8.8], "at_350_°C_where_the_cycles_give_no_growth": {"left_on_each_nm2": {"SiCl2*": 4.1, "Ir(Cp)*": 3.0, "H*": 0.18, "Ir(cyclo[CCHCHCHCH])*": 0.12}, "most_limiting_step": "Ir(cyclo[CCHCHCHCH])* → Ir* + cyclo[CCHCHCHCH]*, in the dose and purge of IrCp(CO)2. Its barrier on the bare face is 1.79 eV. Made ten times faster both ways, it raises the growth a few cycles later from 0.075 to 0.96, the most of 20 tried that pile up no residue. Over the last 20 of 200 more cycles the mean growth is 0.67 with that haste, and 0.075 without. It makes a bare adatom, which real growth may not need."}}, "optB88-vdW": {"outcomes": {"50 °C": "no growth of IrSi", "75 to 100 °C": "no growth of IrSi, with solid SiO2 favoured", "125 °C": "no growth of IrSi, with solid C favoured", "150 to 175 °C": "no growth of IrSi", "200 to 250 °C": "no growth of IrSi, with solid C favoured", "275 to 375 °C": "self-limited growth, off the film's composition, with solid C favoured", "400 °C": "self-limited growth, with solid C favoured; a dose converts or removes nearly all of the main solid within reach, so the amounts may depend on that assumed depth", "425 °C": "self-limited growth, with solid SiC favoured; a dose converts or removes nearly all of the main solid within reach, so the amounts may depend on that assumed depth", "450 °C": "growth, off the film's composition, with solid SiC favoured; a dose converts or removes nearly all of the main solid within reach, so the amounts may depend on that assumed depth; the deposit rises steeply with a longer dose of IrCp(CO)2, to several layers", "475 °C": "growth, off the film's composition; a dose converts or removes nearly all of the main solid within reach, so the amounts may depend on that assumed depth; the deposit rises steeply with a longer dose of IrCp(CO)2, to several layers", "500 to 650 °C": "unlimited growth, off the film's composition, with solid C favoured; a dose converts or removes nearly all of the main solid within reach, so the amounts may depend on that assumed depth"}, "°C": [100, 150, 200, 250, 300, 350, 400], "Ir in a cycle": [0, 0, 0.0082, 0.081, 0.57, 2.0, 8.3], "Si in a cycle": [0, 0, 0.0083, 0.012, 0.2, 0.77, 9.9], "Ir from the precursor alone, with no sink for its carbon": [0, 0, 0.011, 0.015, 0, 0.029], "Ir from the precursor alone, if its residues can form solids, and its carbon graphite, with no barrier": [0, 0, 0.011, 0.015, 0.005, 0.26, 2.2], "still_changing_in_the_last_cycle": "250 °C", "earlier_cycles_that_did_grow_where_the_last_doesn't,_if_ten_or_more": {"250 °C": 35}, "C left in broken ligands by its first dose": [13, 13, 8.4, 2.8, 7.9, 19, 18], "at_250_°C_where_the_cycles_give_no_growth": {"left_on_each_nm2": {"Cl*": 7.6, "cyclo[CCHCHCHCH]*": 3.5, "Ir(Cp)*": 0.2, "CHCHCHCCH*": 0.11}, "most_limiting_step": "SiH2Cl2* → SiHCl2* + H*, in the dose and purge of SiH2Cl2. Its barrier on the bare face is 0.09 eV. Made ten times faster both ways, it raises the growth a few cycles later from 0.08 to 0.29, the most of 17 tried that pile up no residue. Over the last 20 of 200 more cycles the mean growth is 0.47 with that haste, and 0.077 without."}}, "RPBE": {"outcomes": {"50 to 175 °C": "no growth of IrSi", "200 to 400 °C": "no growth of IrSi, with solid C favoured", "425 °C": "unlimited growth, with solid C favoured", "450 to 550 °C": "unlimited growth", "575 to 650 °C": "unlimited growth, off the film's composition"}, "°C": [100, 150, 200, 250, 300, 350, 400], "Ir in a cycle": [0, 0, 0, 0, 0, 0.013, 0.14], "Si in a cycle": [0, 0, 0, 0, 0.0059, 0.02, 0.18], "Ir from the precursor alone, with no sink for its carbon": [0, 0, 0, 0, 0, 0.018, 0.069], "Ir from the precursor alone, if its residues can form solids, and its carbon graphite, with no barrier": [0, 0, 0, 0, 0, 0.014, 0.045], "still_changing_in_the_last_cycle": "300 °C", "C left in broken ligands by its first dose": [1.3, 1.0, 0.59, 0.095, 0.054, 0.15, 0.35], "at_400_°C_where_the_cycles_give_no_growth": {"left_on_each_nm2": {"Si*": 2.5, "CHCHCH*": 0.3, "Ir(Cp)*": 0.25, "SiCl*": 0.21}}}, "rev-vdW-DF2, if every adsorbate crowds every other": {"50 to 75 °C": "no growth of IrSi", "100 to 275 °C": "no growth of IrSi, with solid C favoured", "300 °C": "self-limited growth, off the film's composition", "325 °C": "self-limited growth, with solid C favoured", "350 °C": "self-limited growth, off the film's composition, with solid C favoured", "375 to 400 °C": "self-limited growth", "425 °C": "self-limited growth; a dose converts or removes nearly all of the main solid within reach, so the amounts may depend on that assumed depth", "450 to 475 °C": "growth, off the film's composition; a dose converts or removes nearly all of the main solid within reach, so the amounts may depend on that assumed depth; the deposit rises steeply with a longer dose of IrCp(CO)2, to several layers", "500 to 650 °C": "unlimited growth, off the film's composition, with solid C favoured; a dose converts or removes nearly all of the main solid within reach, so the amounts may depend on that assumed depth"}, "rev-vdW-DF2, if a metal atom can join or leave the film with one halogen, as at a kink": {"50 to 200 °C": "no growth of IrSi", "225 to 250 °C": "no growth of IrSi, with solid C favoured", "275 to 325 °C": "self-limited growth, with solid C favoured", "350 to 375 °C": "self-limited growth, off the film's composition, with solid C favoured", "400 °C": "self-limited growth, with solid C favoured; a dose converts or removes nearly all of the main solid within reach, so the amounts may depend on that assumed depth", "425 °C": "self-limited growth, off the film's composition, with solid SiC favoured; a dose converts or removes nearly all of the main solid within reach, so the amounts may depend on that assumed depth", "450 °C": "growth, off the film's composition, with solid SiC favoured; a dose converts or removes nearly all of the main solid within reach, so the amounts may depend on that assumed depth; the deposit rises steeply with a longer dose of IrCp(CO)2, to several layers", "475 to 650 °C": "unlimited growth, off the film's composition, with solid C favoured; a dose converts or removes nearly all of the main solid within reach, so the amounts may depend on that assumed depth"}}, "one_simulated_cycle": {"about": "Cycle 71 of rev-vdW-DF2's simulation at 350 °C, on each nm². Only the largest amounts are given.", "doses": [{"dose": "IrCp(CO)2", "gases_given_off_less_taken_up": {"CO(g)": 4.9, "IrCp(CO)2(g)": -2.5, "CpH(g)": 0.95, "HCl(g)": 0.47, "SiCl2(g)": 0.2, "CH2CHCCH(g)": 0.17, "C2H2(g)": 0.021}, "left_after_its_purge": {"Cl*": 5.4, "cyclo[CCHCHCHCH]*": 3.5, "CHCHCCH*": 0.19, "CHCHCHCCH*": 0.12, "CHCHCH*": 0.087, "C2*": 0.081}, "change_in_solids": {"IrSi(s)": -1.6, "Ir3Si(s)": 1.4, "Ir(s)": 0.029, "Ir2Si(s)": 0.022}}, {"dose": "SiH2Cl2", "gases_given_off_less_taken_up": {"SiH2Cl2(g)": -2.5, "HCl(g)": 2.2, "CpH(g)": 1.3, "SiCl2(g)": 0.93, "C2H2(g)": 0.1, "CH2CHCCH(g)": 0.023}, "left_after_its_purge": {"Cl*": 6.3, "cyclo[CCHCHCHCH]*": 2.1, "CHCHCCH*": 0.24, "Ir(cyclo[CCHCHCHCH])*": 0.16, "CHCHCH*": 0.098, "CHCHCHCCH*": 0.071}, "change_in_solids": {"IrSi(s)": 2.4, "Ir3Si(s)": -0.82}}]}, "simulated_window_up_to_400_°C": {"rev-vdW-DF2": "none", "r²SCAN+rVV10": "none", "optB88-vdW": "none", "RPBE": "none", "agreement": "No functional has one.", "rev-vdW-DF2, if every adsorbate crowds every other": "375 to 400 °C", "rev-vdW-DF2, if a metal atom can join or leave the film with one halogen, as at a kink": "none", "self-limited growth, without the window's other conditions": {"rev-vdW-DF2": "275 to 400 °C", "r²SCAN+rVV10": "375 to 400 °C", "optB88-vdW": "275 to 400 °C", "RPBE": "none"}}}